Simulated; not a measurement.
{"material": "P4/mmm CoPt(001) on Cmcm LaRh(010)", "family": "joints between two conductors", "design": {"substrate": "LaRh", "film": "CoPt", "fit": 1}, "method": "One abrupt interface between two stoichiometric slabs in vacuum, at 0 K, with the film strained to the substrate. Indices are on the axes of each space group's standard setting. Each crystal was relaxed beforehand in r²SCAN+rVV10 in VASP. The learned potential PET-MAD ranked its faces and endings, and with D3 chose the arrangement, and but for magnetic metals and some other magnets set the film's thinning and inner displacements and each slab's far face, which DFT holds as they are. r²SCAN+rVV10 in our DFT code (PAW, 480 eV, dipole correction) relaxed up to 6 Å on each side of the interface, and the same atoms of each slab alone, for up to three pairs of endings. The values are those of the pair with the highest work of separation less the cost of its two cuts, which is the potential's less what the bare slabs gain in DFT.", "check_against_measurements": {"summary": "The works were compared with published values for 30 pairs. The 6 pairs of solid elements, whose values rest on estimated surface energies, were 0.27 J/m² off (root mean square), but the 24 of a metal on a carbide, nitride or boride, mostly measured as liquid drops and then raised by 28% (the median by which the solid metals' calculated surface energies exceed their liquids' measured surface tensions), were 1.3 J/m² too high on average, and their differences hardly beat predicting none (1.15 against 1.26 J/m²). The work functions of 41 faces, nearly all of elements, were 0.31 eV off, and 0.11 eV too low on average. Works between other compounds, and the distance, are unchecked. About a fifth of the library was added after this comparison: most of its magnets, ordered alloys and semimetals, every crystal of over 24 atoms, and those with Pr, Nd or a noble gas.", "properties": {"work of separation": {"bar": "missed, with an error in a change of 1.18 J/m², against a bar of 0.45 and 1.44 for predicting no change", "least_change_taken_as_resolved": "1.45 J/m²"}, "contact potential": {"bar": "missed, with an error in a change of 0.41 eV, against a bar of 0.30 and 0.82 for predicting no change", "least_change_taken_as_resolved": "0.45 eV"}}}, "warnings": ["Nothing tests how far the two crystals would react in time, or whether this interface could be grown. Other faces, endings or oxygen contents can give very different values."], "substrate": {"formula": "LaRh", "space_group": "Cmcm", "lattice_lengths_A": [3.966, 11.513, 4.098], "face": "(010)", "cells_in_the_ending": 1, "outer_planes_before_relaxing": "La, Rh at 0.6 Å, Rh at 2.6 Å", "on_the_relaxed_bare_face": "each element's outermost atom lies at a depth of 0.0 Å for La and 0.6 Å for Rh", "bare_work_function_eV": 2.86}, "film": {"formula": "CoPt", "space_group": "P4/mmm", "lattice_lengths_A": [2.672, 2.672, 3.711], "face": "(001)", "cells_in_the_ending": 1, "outer_planes_before_relaxing": "Pt, Co at 1.9 Å", "on_the_relaxed_bare_face": "each element's outermost atom lies at a depth of 0.0 Å for Pt and 1.8 Å for Co", "note": "The lattice lengths are the unstrained crystal's, and the bare levels the strained film's.", "bare_work_function_eV": 5.23}, "fit": "9 cells of CoPt(001) on 4 of LaRh(010), with [010] along [100], in 65.0 Å² and 104 atoms; the film is strained by +2.2% and −1.0% in the plane and −0.7% along its normal", "values": {"work_of_separation_J_per_m2": 2.9, "shortest_distance_across_A": 2.78, "contact_potential_eV": 2.36}, "standard_errors": {"work_of_separation_J_per_m2": 0.23, "contact_potential_eV": 0.4, "shortest_distance_across_A": 0.1}, "definitions": {"work_of_separation_J_per_m2": "The energy to part the interface into two relaxed slabs, with the film still strained.", "shortest_distance_across_A": "The shortest distance between an atom of the substrate and one of the film.", "contact_potential_eV": "The film's work function less the substrate's, on the bare faces that join.", "standard_errors": "Rough allowances for tied endings, a field in a slab, charge in r²SCAN's bands or a semimetal's gap on the k-mesh. They aren't statistical, and leave out the method's own error."}, "search": ["the learned potential PET-MAD, with D3's dispersion, relaxed 32 placings of 2 pairs of endings, and has a work of separation of 3.34 J/m² for this one", "LaRh ends, before relaxing and in one cell of its face, in La, Rh at 0.6 Å, Rh at 2.6 Å", "CoPt ends, before relaxing and in one cell of its face, in Pt, Co at 1.9 Å", "the potential has no spin, and was given Ni in place of Co", "in the search, ferromagnetic CoPt kept its bulk's structure throughout"], "other_endings": ["in the same DFT with CoPt ending in Co, Pt at 1.9 Å, which ranks 0.49 J/m² behind: contact potential +1.56 eV and work of separation 2.45 J/m², with a bare work function of 4.42 eV for CoPt and Co–Rh nearest across (its joined cell's furthest atom, of Rh, moved 0.59 Å)", "another pair of endings ties with the first, in this ranking or in the potential's alone, so its values could have come first"], "bonding": "shortest distance across 2.78 Å (Pt–La, the film's atom first); contacts within 1.17 times their covalent radii and 0.7 Å of both atoms' shortest: Pt–La 24.6 per nm² at 2.78–3.44 Å, Pt–Rh 13.8 per nm² at 2.86–3.00 Å", "structure": {"cell_A": [[7.932, 0.0, 0.0], [0.0, 8.196, 0.0], [0.0, 0.0, 38.4]], "symbols": "La Rh Rh La La Rh Rh La La Rh Rh La La Rh Rh La La Rh Rh La La Rh Rh La La Rh Rh La La Rh Rh La Co Pt Co Pt Co Pt Co Pt Co Pt Co Pt Co Pt Co Pt Co Pt Co Pt Co Pt Co Pt Co Pt Co Pt Co Pt Co Pt Co Pt Co Pt Co Pt Co Pt Co Pt Co Pt Co Pt Co Pt Co Pt Co Pt Co Pt Co Pt Co Pt Co Pt Co Pt Co Pt Co Pt Co Pt Co Pt Co Pt", "substrate_atoms": 32, "positions_from_the_learned_potential_A": [[1.98, 1.03, 7.24], [3.95, 3.07, 7.82], [7.93, 1.02, 9.82], [1.98, 3.08, 10.35], [0.16, 1.02, 12.9], [1.98, 3.06, 13.54], [1.98, 1.02, 16.0], [4.04, 3.2, 15.82], [1.98, 5.13, 7.24], [3.95, 7.17, 7.82], [7.93, 5.12, 9.82], [1.98, 7.17, 10.35], [0.14, 5.13, 12.74], [1.98, 7.19, 13.55], [1.97, 5.13, 15.7], [4.05, 7.03, 15.82], [5.94, 1.03, 7.24], [7.92, 3.07, 7.82], [3.97, 1.02, 9.82], [5.94, 3.08, 10.35], [3.8, 1.02, 12.91], [5.94, 2.54, 13.43], [5.92, 1.01, 15.83], [7.83, 3.19, 15.82], [5.94, 5.13, 7.24], [7.92, 7.17, 7.82], [3.97, 5.12, 9.82], [5.94, 7.17, 10.35], [3.82, 5.12, 12.74], [5.95, 7.68, 13.42], [5.95, 5.1, 14.29], [7.82, 7.05, 15.81], [1.98, 1.01, 31.16], [3.3, 7.84, 29.31], [1.98, 1.01, 27.47], [3.3, 7.84, 25.63], [1.98, 1.01, 23.78], [3.3, 7.84, 21.94], [1.98, 1.01, 20.1], [3.3, 7.84, 18.25], [4.62, 1.01, 31.16], [5.94, 7.84, 29.31], [4.62, 1.01, 27.47], [5.94, 7.84, 25.63], [4.62, 1.01, 23.78], [5.94, 7.84, 21.94], [4.62, 1.01, 20.1], [5.94, 7.84, 18.25], [7.27, 1.01, 31.16], [0.66, 7.84, 29.31], [7.27, 1.01, 27.47], [0.66, 7.84, 25.63], [7.27, 1.01, 23.78], [0.66, 7.84, 21.94], [7.27, 1.01, 20.1], [0.66, 7.84, 18.25], [1.98, 6.47, 31.16], [3.3, 5.11, 29.31], [1.98, 6.47, 27.47], [3.3, 5.11, 25.63], [1.98, 6.47, 23.78], [3.3, 5.11, 21.94], [1.98, 6.47, 20.1], [3.3, 5.11, 18.25], [4.62, 6.47, 31.16], [5.94, 5.11, 29.31], [4.62, 6.47, 27.47], [5.94, 5.11, 25.63], [4.62, 6.47, 23.78], [5.94, 5.11, 21.94], [4.62, 6.47, 20.1], [5.94, 5.11, 18.25], [7.27, 6.47, 31.16], [0.66, 5.11, 29.31], [7.27, 6.47, 27.47], [0.66, 5.11, 25.63], [7.27, 6.47, 23.78], [0.66, 5.11, 21.94], [7.27, 6.47, 20.1], [0.66, 5.11, 18.25], [1.98, 3.74, 31.16], [3.3, 2.38, 29.31], [1.98, 3.74, 27.47], [3.3, 2.38, 25.63], [1.98, 3.74, 23.78], [3.3, 2.38, 21.94], [1.98, 3.74, 20.1], [3.3, 2.38, 18.25], [4.62, 3.74, 31.16], [5.94, 2.38, 29.31], [4.62, 3.74, 27.47], [5.94, 2.38, 25.63], [4.62, 3.74, 23.78], [5.94, 2.38, 21.94], [4.62, 3.74, 20.1], [5.94, 2.38, 18.25], [7.27, 3.74, 31.16], [0.66, 2.38, 29.31], [7.27, 3.74, 27.47], [0.66, 2.38, 25.63], [7.27, 3.74, 23.78], [0.66, 2.38, 21.94], [7.27, 3.74, 20.1], [0.66, 2.38, 18.25]], "relaxed_positions_A": [[1.98, 1.03, 7.24], [3.95, 3.07, 7.82], [7.93, 1.02, 9.82], [1.98, 3.08, 10.35], [0.05, 1.02, 12.93], [1.98, 3.09, 13.52], [1.98, 1.01, 16.17], [3.99, 3.11, 15.94], [1.98, 5.13, 7.24], [3.95, 7.17, 7.82], [7.93, 5.12, 9.82], [1.98, 7.17, 10.35], [0.03, 5.12, 12.85], [1.98, 7.16, 13.52], [1.98, 5.12, 15.64], [3.99, 7.12, 15.94], [5.94, 1.03, 7.24], [7.92, 3.07, 7.82], [3.97, 1.02, 9.82], [5.94, 3.08, 10.35], [3.9, 1.02, 12.93], [5.94, 2.9, 13.42], [5.94, 1.02, 15.67], [7.89, 3.11, 15.94], [5.94, 5.13, 7.24], [7.92, 7.17, 7.82], [3.97, 5.12, 9.82], [5.94, 7.17, 10.35], [3.93, 5.12, 12.85], [5.94, 7.34, 13.42], [5.94, 5.12, 15.08], [7.89, 7.12, 15.94], [1.98, 1.01, 31.19], [3.3, 7.84, 29.34], [1.98, 1.01, 27.5], [3.3, 7.84, 25.66], [1.98, 1.01, 23.81], [3.31, 7.82, 21.98], [1.98, 1.01, 20.29], [3.28, 7.87, 18.52], [4.62, 1.01, 31.19], [5.94, 7.84, 29.34], [4.62, 1.01, 27.5], [5.94, 7.84, 25.66], [4.62, 1.01, 23.81], [5.94, 7.82, 21.98], [4.68, 1.01, 20.17], [5.94, 7.86, 18.28], [7.27, 1.01, 31.19], [0.66, 7.84, 29.34], [7.27, 1.01, 27.5], [0.66, 7.84, 25.66], [7.27, 1.01, 23.81], [0.65, 7.82, 21.98], [7.2, 1.01, 20.17], [0.67, 7.87, 18.52], [1.98, 6.47, 31.19], [3.3, 5.11, 29.34], [1.98, 6.47, 27.5], [3.3, 5.11, 25.66], [1.98, 6.47, 23.81], [3.31, 5.11, 21.98], [1.98, 6.39, 20.15], [3.28, 5.11, 18.26], [4.62, 6.47, 31.19], [5.94, 5.11, 29.34], [4.62, 6.47, 27.5], [5.94, 5.11, 25.66], [4.62, 6.47, 23.81], [5.94, 5.11, 22.02], [4.7, 6.37, 20.06], [5.94, 5.11, 17.94], [7.27, 6.47, 31.19], [0.66, 5.11, 29.34], [7.27, 6.47, 27.5], [0.66, 5.11, 25.66], [7.27, 6.47, 23.81], [0.65, 5.11, 21.98], [7.19, 6.37, 20.06], [0.67, 5.11, 18.26], [1.98, 3.74, 31.19], [3.3, 2.38, 29.34], [1.98, 3.74, 27.5], [3.3, 2.38, 25.66], [1.98, 3.74, 23.81], [3.31, 2.4, 21.98], [1.98, 3.83, 20.15], [3.28, 2.35, 18.52], [4.62, 3.74, 31.19], [5.94, 2.38, 29.34], [4.62, 3.74, 27.5], [5.94, 2.38, 25.66], [4.62, 3.74, 23.81], [5.94, 2.39, 21.98], [4.7, 3.85, 20.05], [5.94, 2.36, 18.28], [7.27, 3.74, 31.19], [0.66, 2.38, 29.34], [7.27, 3.74, 27.5], [0.66, 2.38, 25.66], [7.27, 3.74, 23.81], [0.65, 2.4, 21.98], [7.19, 3.85, 20.05], [0.67, 2.35, 18.52]], "largest_force_eV_per_A": 0.064}, "run_times": ["structure search with the learned potential PET-MAD and D3 (104 atoms): 150 s on 16 vCPUs (AMD EPYC).", "r²SCAN+rVV10 relaxation of a slab in our DFT code, 6 runs (32 to 104 atoms): 61 to 4,017 s each on 16 vCPUs (Intel Xeon).", "r²SCAN+rVV10 single point of a slab in our DFT code, 2 runs (104 atoms): 425 to 1,029 s each on 60 vCPUs (AMD EPYC, Intel Xeon).", "r²SCAN+rVV10 single point of a slab in our DFT code, 3 runs (32 to 72 atoms): 41 to 299 s each on 16 vCPUs (Intel Xeon)."]}